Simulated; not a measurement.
{"property": "adsorption energy", "adsorbate": "COS", "adsorbate_name": "carbonyl sulfide", "adsorbate_formula": "COS", "surface": "Ru(0001), with a quarter layer of O in hcp hollows (2×2)", "series": ["Adsorption of COS on the metals, nitrides and oxides that meet in selective deposition, changing the surface", "Adsorption of COS on Ru(0001), changing how the surface is ended"], "definition": "The energy of the slab with one adsorbate, less those of the relaxed clean slab and the free adsorbate, so that a negative one means binding. It has no zero-point, thermal or spin–orbit term.", "method": "Plane-wave PAW DFT, with a dipole correction and Gaussian smearing of 0.2 eV, extrapolated to none. r²SCAN+rVV10 relaxed the slabs at a cutoff of 570 eV with a shifted 2×2 mesh, and their energies are single points with a shifted 3×3 mesh. rev-vdW-DF2 and vdW-DF2 each relaxed the lowest structure and its references again, with no search of its own (so a looser form may be lower in it) and with the slab scaled to its own lattice, at 510 eV (570 for vdW-DF2). The free adsorbate is in a box, at Γ with 0.01 eV of smearing. The DFT code's cutoffs are the middle of a smooth edge, and its single points have its search for lower electronic states. The slab's runs have no spin.", "slab": "The slab was cut from the bulk crystal, with 4 atomic layers. The lowest 2 are held at the bulk's places. Its cell has 64 Ru and 4 O, and one adsorbate on one side, which is 0.99 per nm².", "search": "The learned potential PET-MAD with D3 and another learned potential proposed poses from 208 starts and 24 further moves. DFT took a few steps in 12 trials, and went on to relax 3. The search was for the whole molecule, and didn't look for its reactions, whose products may lie much lower. Starts were put in contact, so a barrier may lie between the gas and a structure here.", "known_errors": "This sort of face wasn't checked against measurements. On others r²SCAN+rVV10 mostly bound small adsorbates too strongly, with mean errors of 23% for atoms, radicals and CO on bare metals, 31% for other molecules there and 41% on bare conducting compounds. Against the RPA on its own structures, on Cu, Ru, Mo and TiN, r²SCAN+rVV10 bound molecules more strongly by 0.42 eV on average (44%, in 38 cases), and atoms and radicals by 0.45 eV (12%, in 17). rev-vdW-DF2 did so by 21% and 13%. In 70 random cases, two searches that were at least as thorough as this one differed by over 0.05 eV in five (by up to 1.2 eV, or about 50%), and in a sixth only one of them found a minimum with the molecule whole. So a lower structure is missed in a few per cent or more. In 25 cases, 1.3 to 2 times the area moved the energy by 0.02 eV on average (1%), and 0.19 at most. On ten metallic faces two more held layers moved CO's and O's energies by 0.06 eV on average (2%), and by 0.13 at most.", "doubts": ["Some of these results are doubtful; see the notes after them."], "adsorption_energy_eV": {"r²SCAN+rVV10": -1.88, "rev-vdW-DF2": -1.68, "vdW-DF2": -0.51}, "agreement": "The 3 functionals agree on the sign. They span 1.37 eV, or 73% of r²SCAN+rVV10's value.", "lower_product_from_another_start": {"about": "So in r²SCAN+rVV10 the whole adsorbate is at best metastable. The barrier to this wasn't calculated and may be high, and other products may lie lower.", "binding": "It is split into CO (bonded to the surface's Ru) and S (bonded to the surface's Ru). Within the adsorbate 1 S–C bond opened.", "energy_from_the_same_zero_eV": {"r²SCAN+rVV10": -3.81, "rev-vdW-DF2": -3.53, "vdW-DF2": -2.65}}, "in_r²SCAN+rVV10": {"geometry": {"about": "A bond here is a distance within 0.4 Å of the sum of two covalent radii, or 0.3 Å with H.", "binding": "Its C is bonded to 3 Ru of the surface; its S is bonded to 2 Ru of the surface; its O is bonded to 1 Ru of the surface.", "bonds_to_the_surface": {"adsorbate C (which had bonds to 1 O and 1 S) to surface Ru (which had 1 O among its neighbours)": {"ang": [2.02, 2.18], "bond_index_ICOBI": [0.62, 0.36]}, "adsorbate S (which had bonds to 1 C) to surface Ru (which had 1 O among its neighbours)": {"ang": [2.36, 2.37], "bond_index_ICOBI": [0.4, 0.5]}, "adsorbate O (which had bonds to 1 C) to surface Ru": {"ang": [2.26], "bond_index_ICOBI": [0.24]}, "adsorbate C (which had bonds to 1 O and 1 S) to surface Ru": {"ang": [2.45], "bond_index_ICOBI": [0.11]}}, "height_of_its_lowest_C_over_the_outermost_O_ang": 0.39, "its_most_changed_bonds_free_and_adsorbed_ang": {"S–C": [[1.557, 1.843]], "C–O": [[1.158, 1.248]]}, "angles_free_and_adsorbed_deg": {"at its bonded C": [[180.0], [128.6]]}, "largest_move_in_the_slab_but_for_H_ang": {"O": 0.18}, "shortest_distance_to_its_periodic_images_ang": 8.11}, "parts_of_the_energy_eV": {"straining_the_slab": 0.34, "straining_the_adsorbate": 2.74, "joining_the_two_in_those_shapes": -4.96}, "rVV10's_term_within_the_whole_eV": -0.43, "bader_charges_e": {"net_on_the_adsorbate's_atoms": -0.67, "at_its_closest_bonds_before_and_after": {"adsorbate S (which had bonds to 1 C)": [0.56, -0.14], "surface Ru (which had 1 O among its neighbours)": [0.24, 0.37], "adsorbate O (which had bonds to 1 C)": [-1.13, -1.12], "adsorbate C (which had bonds to 1 O and 1 S)": [0.57, 0.58]}}, "dipole_of_the_free_adsorbate_debye": 0.8, "work_function_clean_and_covered_eV": [5.29, 5.43], "d_band_centre_of_the_clean_site_from_the_fermi_level_eV": {"Ru": -1.81}, "vibrations": {"about": "Harmonic and unscaled. The slab is fixed but for atoms bonded to the adsorbate (unless 6.5 or more times as heavy as their partner), so some modes are partly the slab's. The zero-point change is with all of it fixed. The adsorbed list has only modes with over 12% of their kinetic energy on the adsorbate. Modes against the surface are rough, and those under 100 cm⁻¹ aren't listed.", "free_per_cm": [2116, 891, 528, 527], "adsorbed_per_cm": [1418, 618, 473, 389, 317, 301, 255, 249, 234, 167, 162, 144, 112], "change_of_zero_point_energy_on_adsorption_eV": 0.0}, "structure": {"about": "In Å, from the slab's nearest atom, with z along the outward normal.", "cell_ang": [[10.788, 0.0, 0.0], [-5.394, 9.343, 0.0], [0.0, 0.0, 24.0]], "adsorbate": ["O -1.30 1.60 2.07", "C -1.23 0.48 1.52", "S -2.04 -1.10 2.02"], "nearest_atoms_of_the_slab": ["Ru 0.00 0.00 0.00", "Ru -2.72 -0.04 0.02", "Ru -1.35 2.35 -0.06", "Ru -1.35 -2.25 0.07", "O 1.46 0.85 1.14", "O -4.18 0.90 1.12", "O -1.32 -3.99 1.14", "Ru -4.06 -2.33 -0.10", "Ru 1.37 2.45 -0.02", "Ru -4.06 2.47 -0.03", "Ru -1.34 0.77 -2.12"]}}, "as_the_other_functionals_relaxed_it": {"rev-vdW-DF2": {"lattice_longer_by_percent": 0.5, "bond_from_its_C_to_Ru_ang": 2.03}, "vdW-DF2": {"lattice_longer_by_percent": 3.6, "binding": "Its C is bonded to 2 Ru of the surface; its S is bonded to 2 Ru of the surface; its O is bonded to 1 Ru of the surface.", "bond_from_its_C_to_Ru_ang": 2.07}}, "orbital_levels_from_the_vacuum_eV": {"about": "An empty level within 1.2 eV of the vacuum is left out.", "r²SCAN+rVV10": {"free_adsorbate": {"highest_filled": -7.72, "lowest_empty": -1.66}}}, "notes_on_the_results": {"doubts": ["It counts as whole, but has 1 S–C bond stretched by over 18%, and so has gone part of the way to a reaction."]}, "runs_below": "They are those on the slab with its adsorbate, and any that ran out of memory. The references' had like inputs, and are left out with their warnings. The first steps were stopped after six on purpose, which the DFT code can call a failure.", "run_times": ["relaxations with a learned potential, and not DFT (71 atoms): 20 s on one shared H100.", "search for poses with the learned potential PET-MAD-S 1.6.0 and D3 (71 atoms): 488 s on 16 vCPUs (AMD EPYC).", "r²SCAN+rVV10 first steps from several poses in the DFT code, 4 runs (71 atoms): 274 to 542 s each on 8 vCPUs (AMD EPYC).", "r²SCAN+rVV10 relaxation, 2 runs (71 atoms): 132 to 385 s each on 8 vCPUs (AMD EPYC).", "r²SCAN+rVV10 forces at displaced structures, for vibrations, in the DFT code (71 atoms): 5,896 s on 8 vCPUs (Intel Xeon).", "r²SCAN+rVV10 single point, 2 runs (71 atoms): 390 to 535 s each on 8 vCPUs (AMD EPYC).", "rev-vdW-DF2 relaxation, 2 runs (71 atoms): 172 to 396 s each on 8 vCPUs (Intel Xeon).", "rev-vdW-DF2 single point, 2 runs (71 atoms): 90 to 102 s each on 8 vCPUs (AMD EPYC).", "vdW-DF2 relaxation, 2 runs (71 atoms): 194 to 337 s each on 8 vCPUs (AMD EPYC, Intel Xeon).", "vdW-DF2 single point, 2 runs (71 atoms): 226 to 362 s each on 8 vCPUs (Intel Xeon)."]}